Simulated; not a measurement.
{"formula": "HfIrSn", "space_group": "P-62m", "property": "electron–phonon coupling and superconductivity", "method": {"name": "An attempt at harmonic phonons and their coupling to the electrons by linear response in PBEsol, with spin–orbit coupling", "program": "dft", "known_error": "In our tests on 11 heavy superconductors it gave 0.4 to 3.4 times the measured transition temperatures, and typically 0.8 times."}, "notes": ["The second relaxation has no spin–orbit coupling.", "It's in PBEsol since we don't run r²SCAN's linear response with spin–orbit coupling.", "The remaining notes are on the crystal's structure and ground state.", "A real form can lie above another if it is made at high pressure or temperature. DFT can also misrank two forms, as r²SCAN puts rutile above anatase, and hcp Co above bcc."], "structure": {"cell": {"a": 7.302, "c": 3.697}, "sites": [["Hf", "3f", 0.3945, 0, 0], ["Ir", "1a", 0, 0, 0], ["Ir", "2d", "1/3", "2/3", 0.5], ["Sn", "3g", 0.7326, 0, 0.5]], "relaxed_in": "r²SCAN", "starting_structure": "a calculated one from the Materials Project"}, "values": {"electron_phonon_coupling_lambda": null, "superconducting_temperature_K": null}, "ground_state": {"method": "r²SCAN", "program": "dft", "energy_above_hull_meV_per_atom": 43, "magnetic_order": "none"}, "notes_on_the_results": {"notes": ["No value is given. In PBEsol it has an imaginary harmonic phonon, of 11.9i meV at q = (0, 0, 0.5) in the reciprocal axes of the cell that is given. The crystal may distort, or be held by its atoms' own motion, or the functional may be wrong. In that phonon, Ir has 75% of the atoms' mean square displacement and Hf 25%. That displacement is 75% along c and 25% in the plane of a and b. Of the mean square motion between Ir and its nearest neighbours (Sn and Hf), 5% is along the bonds and the rest across them. For the linear response, the crystal was first relaxed again in PBEsol, where its volume is 1.7% smaller.", "The remaining notes are on the crystal's structure and ground state.", "The crystal lies 43 meV per atom above another structure of this formula, one from OQMD in space group F-43m."]}, "run_times": {"this_property": ["PBEsol single point, 2 runs (9 atoms): 10 s (96 k-points) and 28 s (686 k-points) on 4 vCPUs (Intel Xeon).", "PBEsol relaxation (9 atoms, 250 k-points, 5 steps): 30 s on 4 vCPUs (Intel Xeon).", "PBEsol+SOC DFPT electron–phonon coupling with its ground state, Boltzmann resistivity and Eliashberg equations, stopped early after an imaginary phonon (9 atoms, 128 k-points, 16-point q-mesh): 11 min on 60 vCPUs (AMD EPYC).", "Together these used 11 vCPU-hours."]}}